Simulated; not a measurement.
{"formula": "CsMo3I3Cl4", "space_group": "P-31c", "property": "band gap", "method": {"name": "HSE06, without phonons or spin–orbit coupling, but for the values that name the coupling", "program": "dft", "known_error": "We have no test on such crystals, and in our tests on other compounds of early transition metals HSE06 was usually wider than the measured gap, mostly an edge of absorption, by 0.4 to 1.0 eV."}, "notes": ["The change that spin–orbit coupling makes to the gap is from HSE06 made self-consistent with it.", "The remaining notes are on the crystal's structure and ground state.", "A U works against bonds between atoms of Mo or W, and favours moments in their place. There are such bonds in this crystal, whose energy above the hull may therefore be much too high, unless the competing phases have them too."], "caution": "The crystal's structure or ground state is in some doubt; see the notes after the results.", "values": {"band_gap_eV": 3.51, "gap_type": "direct", "valence_top_at": "Γ", "conduction_bottom_at": "Γ", "least_direct_gap_eV": 3.51, "band_gap_with_spin_orbit_eV": 3.3, "least_direct_gap_with_spin_orbit_eV": 3.3}, "structure": {"cell": {"a": 10.381, "c": 15.657}, "sites": [["Cs", "2b", 0, 0, 0], ["Cs", "2c", "1/3", "2/3", 0.25], ["Mo", "12i", 0.1876, 0.5226, 0.6823], ["I", "12i", 0.0495, 0.3582, 0.0856], ["Cl", "4f", "1/3", "2/3", 0.5562], ["Cl", "12i", 0.0583, 0.3865, 0.816]], "relaxed_in": "r²SCAN+U+rVV10 (U = 2.7 eV on Mo)", "starting_structure": "a calculated one from the Materials Cloud three-dimensional crystals database, as copied in the data set Massive Atomic Diversity"}, "ground_state": {"method": "r²SCAN+U+rVV10", "program": "dft", "energy_above_hull_meV_per_atom": 280, "band_gap_eV": 2.67, "band_gap_with_spin_orbit_eV": 2.47, "magnetic_order": "none"}, "notes_on_the_results": {"notes": ["The remaining notes are on the crystal's structure and ground state.", "The lowest calculated mixture of competing phases rests on the fitted energy of Mo, with which that metal's compounds are usually off by 0.1 eV for each of its atoms, and seldom by over 0.3. Alloys and other metal-rich compounds of Mo are left out in r²SCAN+U+rVV10, and one of them might lower the mixture.", "The ground state's band edges weren't searched for again with spin–orbit coupling, so its gap with that may be too wide."]}, "run_times": {"this_property": ["HSE06 single point with band energies, 2 runs (44 atoms, 3 k-points): 65 s (bands at 3 k-points) and 2.7 min (bands at 6 k-points) on 32 vCPUs.", "r²SCAN single point (44 atoms, 12 k-points): 28 s on 4 vCPUs (AMD EPYC).", "r²SCAN single point (44 atoms, 48 k-points): 16 s on 16 vCPUs (AMD EPYC).", "r²SCAN single point with band energies, 3 runs (44 atoms, 12 k-points): from 31 s (bands at 20 k-points) to 52 s (bands at 33 k-points) on 16 vCPUs (AMD EPYC), summing to 2.0 min.", "r²SCAN+SOC single point with band energies (44 atoms, 2×2×2 k-mesh, with a search for the band edges over many further k-points): 47 s on 16 vCPUs (AMD EPYC).", "HSE06+SOC single point with band energies (44 atoms, 3 k-points, bands at 1 k-point): 3.1 min on 32 vCPUs (AMD EPYC).", "Together these used 4.5 vCPU-hours.", "Of these, the runs added for a hybrid functional (methods run: HSE06) used 35 vCPU-minutes.", "Of these, the runs added for HSE06 with spin–orbit coupling (methods run: r²SCAN, HSE06, r²SCAN+SOC, HSE06+SOC) used 3.9 vCPU-hours.", "A calculation may also rest on runs that weren't added for it."]}}